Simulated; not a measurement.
{"formula": "Cr2C", "space_group": "P-31m", "property": "magnetocrystalline anisotropy and orbital moments", "method": {"name": "r²SCAN with spin–orbit coupling, in the projected form, by second variation, summed by tetrahedra, without the spins' canting", "program": "dft", "known_error": "On 20 ferromagnetic metals in our tests, given their measured structures and orders, it had the measured easy direction for 16 and the anisotropy constant within a factor of two for 10, but another order can reverse its sign. r²SCAN has no unique form for spins that can tilt. On 60 random magnets with small cells, in the DFT code but with smearing, older PAW data and coarser k-meshes, the spin–orbit part in its multicollinear form, which we trust less, differed from the projected form's by a median of 21%, and had the other sign for 6."}, "notes": ["The anisotropy is for 0 K, and includes the dipolar energy. We haven't tested the orbital moments against measurements.", "The remaining notes are on the crystal's structure and ground state.", "r²SCAN puts the magnetic metals Cr, Fe and Co too low in energy beside many of their compounds, so one that has been made can seem unstable, most of all where that element is among its competing phases.", "r²SCAN can give a metal moments that are too large, or that the real one lacks, and can choose the wrong order."], "caution": "The crystal's structure or ground state is in some doubt; see the notes after the results.", "structure": {"cell": {"a": 4.916, "c": 4.487}, "sites": [["Cr", "6k", 0.3491, 0, 0.2347], ["C", "1a", 0, 0, 0], ["C", "2d", "1/3", "2/3", 0.5]], "relaxed_in": "r²SCAN", "starting_structure": "a calculated one from the Alexandria database"}, "values": {"anisotropy_constant_MJ_per_m3": 0.34, "anisotropy_energy_meV_per_magnetic_atom": 0.033, "easy_axis": "[1 1 0.63]", "hard_axis": "[1 −1 0]", "direction_is_clear_of_the_k_point_error": true, "orbital_moments_μB": {"spins along [1 1 0.63]": {"Cr": -0.007}, "spins along [−0.53 −0.53 1]": {"Cr": -0.009}}}, "ground_state": {"method": "r²SCAN", "program": "dft", "energy_above_hull_meV_per_atom": 21, "magnetic_order": "antiferromagnetic"}, "notes_on_the_results": {"notes": ["In the calculated order, spins are opposed in all of the Cr–Cr pairs at 2.58 Å and in 1/3 at 2.72 Å. The real crystal's pattern can be another.", "Spin–orbit coupling is added to the collinear state by second variation. In r²SCAN the spin moments within atomic spheres are Cr ±1.79 and ±1.73 μB.", "The easiest direction is [1 1 0.63]. Spins along [−0.53 −0.53 1] cost 0.0334 meV per magnetic atom more, and along [1 −1 0], the hardest, 0.0504. The barrier between the first two is K = 0.342 MJ/m³, to within about 0.019 from the k-points and how they are summed. The order has less symmetry than the crystal, and these directions are for one of its domains.", "In meV per magnetic atom, the energy along [−0.53 −0.53 1] less that along [1 1 0.63] is made of +0.0391 from spin–orbit coupling in second variation with smearing, +0.0024 from removing the smearing and −0.0081 from the dipolar fields between the atoms (without a sample's shape). Half the change in each element's spin–orbit energy is Cr +0.0374, C +0.0005. That splits what two elements cause together equally between them, and would add up to the first part if second order were exact.", "Orbital moments are means over a site's atoms, projected on orthogonalised (Löwdin) atomic orbitals, in second variation, and positive where parallel to the atom's spin.", "The dipolar part is summed over the spin density of the run without spin–orbit coupling. It leaves out each atom's field on itself, taking an atom to be all the points that lie nearest to it.", "In its projected form, r²SCAN sees the spin density only along the direction that is being tested, so a tilt of the spins away from that direction has no exchange field. Symmetry lets the spins cant when they lie along some of these directions. The projected form leaves out the energy of that canting, which can exceed the whole anisotropy, and reverse its sign.", "The finest k-mesh has 3,456 points. The directions' energies are summed on it by tetrahedra, which have no smearing but converge more slowly with the k-mesh. The density, the spin and orbital moments and the elements' shares have a Gaussian smearing of 0.1 eV. The PAW data and the cutoff, of 528 eV, are the defaults of the DFT code.", "The remaining notes are on the crystal's structure and ground state.", "Another structure of this formula, one built by analogy with a form of V₂C, in space group Pbcn, lies 16 meV per atom below the crystal.", "A non-collinear magnetic order, of which none was calculated, is likely to be lower.", "In its magnetic order, a distortion strains the crystal by up to 1.2% and shifts atoms by up to 0.02 Å, which is averaged out in the structure that is given."]}, "run_times": {"this_property": ["r²SCAN single point (9 atoms, 432 k-points, spin-polarised): 47 s on 4 vCPUs (Intel Xeon).", "NumPy and SciPy, dipolar sum over the spin density: 4 s on 4 vCPUs (Intel Xeon).", "r²SCAN single point with force-theorem magnetic anisotropy, continued from the converged state (9 atoms, 432 k-points, 3,456-point k-mesh for the non-self-consistent bands, spin-polarised): 9.0 min on 4 vCPUs (Intel Xeon).", "Together these used 39 vCPU-minutes."]}}